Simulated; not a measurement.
{"formula": "ZrSe2", "space_group": "P-3m1", "property": "formation and cohesive energy", "units": {"formation energy": "eV per atom", "cohesive energy": "eV per atom"}, "notes": ["These energies are for 0 K, without zero-point motion, and without spin–orbit coupling unless their method names it.", "The starting structure is a calculated one from the Materials Project, with 3 atoms in the primitive cell.", "A method without structure_from relaxed the crystal itself. Its time sums all of its runs on this crystal, with any search of magnetic orders. A method with structure_from starts from that ground state, whose runs its time leaves out, and so does one with relaxed_again_from, which then relaxes the crystal by its own method. Runs on elements and free atoms, which many crystals share, are mostly left out too. Machines differ, so like runs' times can differ severalfold. K-points are counted before symmetry."], "caution": "Some of these results are doubtful; see the notes after them.", "calculated": {"the local density approximation": [{"method": "LDA", "program": "our DFT code", "notes": ["Its PAW files were made for PBE, and in tests two programs' LDA formation energies typically differed by 0.01 eV per atom, and by 0.02 in oxides."], "values": {"formation energy": -1.347}, "vCPU_hours": 0.12, "longest_run": "Our DFT code, LDA relaxation (3 atoms, 700 k-points, 5 steps): 18 s on 4 vCPUs (Intel Xeon)"}], "GGAs": [{"method": "BLYP", "program": "our DFT code", "caution": "Some of these results are doubtful; see the notes after them.", "values": {"formation energy": -1.426}, "vCPU_hours": 0.16, "longest_run": "Our DFT code, BLYP relaxation, unconverged (3 atoms, 288 k-points, 30 steps): 1.7 min on 4 vCPUs (Intel Xeon)"}, {"method": "PBE", "program": "VASP 6.6.1", "values": {"formation energy": -1.358}}, {"method": "PBE", "program": "our DFT code", "values": {"formation energy": -1.36}, "vCPU_hours": 0.034, "longest_run": "Our DFT code, PBE relaxation (3 atoms, 288 k-points, 10 steps): 10 s on 4 vCPUs (AMD EPYC)"}, {"method": "PBEsol", "program": "our DFT code", "values": {"formation energy": -1.346}, "vCPU_hours": 0.081, "longest_run": "Our DFT code, PBEsol single point (3 atoms, 450 k-points, spin-polarised, light settings): 11 s on 4 vCPUs (Intel Xeon)"}, {"method": "PBEsol", "program": "VASP 6.6.1", "values": {"formation energy": -1.341}}, {"method": "revPBE", "program": "our DFT code", "caution": "Some of these results are doubtful; see the notes after them.", "values": {"formation energy": -1.339}, "vCPU_hours": 0.074, "longest_run": "Our DFT code, revPBE relaxation (3 atoms, 288 k-points, 20 steps): 26 s on 4 vCPUs (AMD EPYC)"}, {"method": "RPBE", "program": "our DFT code", "caution": "Some of these results are doubtful; see the notes after them.", "values": {"formation energy": -1.329}, "vCPU_hours": 0.052, "longest_run": "Our DFT code, RPBE relaxation (3 atoms, 288 k-points, 17 steps): 19 s on 4 vCPUs (AMD EPYC)"}], "GGAs with dispersion forces": [{"method": "BEEF-vdW", "program": "VASP 6.6.1", "values": {"formation energy": -1.341}}, {"method": "optB86b-vdW", "program": "VASP 6.6.1", "values": {"formation energy": -1.37}}, {"method": "optB88-vdW", "program": "VASP 6.6.1", "values": {"formation energy": -1.402}}, {"method": "PBE+D3", "program": "our DFT code", "values": {"formation energy": -1.345}, "vCPU_hours": 0.13, "longest_run": "Our DFT code, PBE+D3 single point with band energies (3 atoms, 756 k-points, bands at 1,190 k-points): 20 s on 4 vCPUs (Intel Xeon)"}, {"method": "rev-vdW-DF2", "program": "VASP 6.6.1", "values": {"formation energy": -1.368}}, {"method": "revPBE+D3", "program": "our DFT code", "values": {"formation energy": -1.346}, "vCPU_hours": 0.14, "longest_run": "Our DFT code, revPBE+D3 relaxation (3 atoms, 288 k-points, 8 steps): 19 s on 4 vCPUs (Intel Xeon)"}, {"method": "rVV10", "program": "VASP 6.6.1", "values": {"formation energy": -1.309}}, {"method": "vdW-DF-cx", "program": "VASP 6.6.1", "values": {"formation energy": -1.36}}, {"method": "vdW-DF2", "program": "VASP 6.6.1", "values": {"formation energy": -1.38}}, {"method": "vdW-DF3-opt2", "program": "VASP 6.6.1", "values": {"formation energy": -1.365}}], "meta-GGAs": [{"method": "LAK", "program": "VASP 6.6.1", "values": {"formation energy": -1.506}}, {"method": "MS2", "program": "VASP 6.6.1", "values": {"formation energy": -1.43}}, {"method": "OFR2", "program": "VASP 6.6.1", "notes": ["In our tests this functional took one or more elements, which it isn't run on, to energies that seem too low by over 0.1 eV per atom. A compound could do the same."], "values": {"formation energy": -1.476}}, {"method": "revTPSS", "program": "VASP 6.6.1", "notes": ["In our tests this functional took one or more elements, which it isn't run on, to energies that seem too low by over 0.1 eV per atom. A compound could do the same."], "values": {"formation energy": -1.411}}, {"method": "r²SCAN", "program": "our DFT code", "values": {"formation energy": -1.577, "cohesive energy": 5.16}, "vCPU_hours": 0.038, "longest_run": "Our DFT code, r²SCAN relaxation (3 atoms, 288 k-points, 6 steps): 7 s on 4 vCPUs (Intel Xeon)", "notes_on_the_results": {"notes": ["Its formation energy is from ω-Zr (space group P6/mmm, lower in r²SCAN than its usual form) and trigonal Se (space group P3_121)."]}}, {"method": "r²SCAN", "program": "VASP 6.6.1", "values": {"formation energy": -1.578, "cohesive energy": 5.16}, "notes_on_the_results": {"notes": ["Its formation energy is from ω-Zr (space group P6/mmm, lower in r²SCAN than its usual form) and trigonal Se (space group P3_121)."]}}, {"method": "r²SCAN", "program": "ABINIT 10.8.3", "values": {"formation energy": -1.585}, "notes_on_the_results": {"notes": ["Its formation energy is from ω-Zr (space group P6/mmm, lower in r²SCAN than its usual form) and trigonal Se (space group P3_121)."]}}, {"method": "r²SCAN+D3", "program": "our DFT code", "values": {"formation energy": -1.572}, "vCPU_hours": 0.046, "longest_run": "Our DFT code, r²SCAN+D3 relaxation (3 atoms, 288 k-points, 8 steps): 13 s on 4 vCPUs (AMD EPYC)"}, {"method": "r²SCAN+D4", "program": "our DFT code", "values": {"formation energy": -1.577}, "vCPU_hours": 0.04, "longest_run": "Our DFT code, r²SCAN+D4 relaxation (3 atoms, 576 k-points, 2 steps): 13 s on 4 vCPUs (Intel Xeon)"}, {"method": "r²SCAN+rVV10", "program": "our DFT code", "values": {"formation energy": -1.57, "cohesive energy": 5.36}, "vCPU_hours": 0.041, "longest_run": "Our DFT code, r²SCAN+rVV10 relaxation (3 atoms, 288 k-points, 7 steps): 8 s on 4 vCPUs (Intel Xeon)", "notes_on_the_results": {"notes": ["Its formation energy is from ω-Zr (space group P6/mmm, lower in r²SCAN+rVV10 than its usual form) and trigonal Se (space group P3_121)."]}}, {"method": "r²SCAN-L", "program": "VASP 6.6.1", "notes": ["In our tests this functional took one or more elements, which it isn't run on, to energies that seem too low by over 0.1 eV per atom. A compound could do the same."], "values": {"formation energy": -1.511}}, {"method": "SCAN", "program": "VASP 6.6.1", "values": {"formation energy": -1.532}}], "hybrid functionals": [{"method": "B3LYP", "program": "our DFT code", "caution": "Some of these results are doubtful; see the notes after them.", "values": {"formation energy": -1.599}, "vCPU_hours": 1.3, "longest_run": "Our DFT code, B3LYP relaxation (3 atoms, 144 k-points, 22 steps): 3.9 min on 16 vCPUs (AMD EPYC)"}, {"method": "HSE06", "program": "our DFT code", "values": {"formation energy": -1.558}, "vCPU_hours": 0.26, "longest_run": "Our DFT code, HSE06 relaxation (3 atoms, 144 k-points, 6 steps): 33 s on 16 vCPUs (Intel Xeon)"}, {"method": "HSE06", "program": "VASP 6.6.1", "values": {"formation energy": -1.561}}, {"method": "HSE06+D3", "program": "our DFT code", "values": {"formation energy": -1.539}, "vCPU_hours": 0.71, "longest_run": "Our DFT code, HSE06+D3 relaxation (3 atoms, 144 k-points, 8 steps): 87 s on 16 vCPUs (AMD EPYC)"}, {"method": "HSEsol", "program": "our DFT code", "values": {"formation energy": -1.558}, "vCPU_hours": 0.52, "longest_run": "Our DFT code, HSEsol relaxation (3 atoms, 144 k-points, 7 steps): 59 s on 16 vCPUs (AMD EPYC)"}, {"method": "PBE0", "program": "our DFT code", "values": {"formation energy": -1.566}, "vCPU_hours": 0.19, "longest_run": "Our DFT code, PBE0 relaxation (3 atoms, 144 k-points, 6 steps): 19 s on 16 vCPUs (AMD EPYC)"}, {"method": "r²SCAN0", "program": "our DFT code", "values": {"formation energy": -1.699}, "vCPU_hours": 0.42, "longest_run": "Our DFT code, r²SCAN0 relaxation (3 atoms, 144 k-points, 4 steps): 50 s on 16 vCPUs (AMD EPYC)"}, {"method": "r²SCANh", "program": "our DFT code", "values": {"formation energy": -1.63}, "vCPU_hours": 0.26, "longest_run": "Our DFT code, r²SCANh relaxation (3 atoms, 144 k-points, 6 steps): 32 s on 16 vCPUs (Intel Xeon)"}]}, "without_a_value": [{"methods": ["AM05 in VASP"], "why": "It gave no result. The electrons did not reach self-consistency."}], "notes_on_the_results": {"notes_on_several_methods": [{"methods": ["BLYP", "revPBE", "RPBE", "B3LYP"], "note": "Its relaxation moved far from the starting structure, so its bonding may differ from the real crystal's."}, {"methods": ["BLYP", "revPBE", "RPBE", "B3LYP"], "note": "Its layers, chains or molecules are all but unbound in this functional, so its volume probably depends on where the relaxation stopped."}]}}